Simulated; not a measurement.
{"formula": "LiBO2", "space_group": "I-42d", "property": "point defect", "of": {"defect": "interstitial B"}, "method": {"name": "HSE06 supercell at one k-point, with the atoms held where r²SCAN left them after a search in PBEsol, and corrected for its size", "program": "VASP 6.6.1, with our DFT code for the band gap and the permittivities, and pydefect 0.10.1 for the correction"}, "notes": ["Each charge's spin was chosen at a k-point that splits degenerate levels, and in PBEsol unless another came close there, so a higher one may be the true one. Only its likeliest places were calculated, so a lower one may have been missed. Only the nearest neighbours are listed, so longer bonds may be left out.", "The remaining notes are on the crystal's structure and ground state.", "The measured crystal that matches it was made under high pressure, and may be only metastable at normal pressure.", "The gap in r²SCAN is typically 20 to 30% too narrow, by our tests."], "caution": "Some of these results are doubtful; see the notes after them.", "values": {"host_band_gap_eV": 9.21, "stable_charges": [3, 1, -1, -2, -3], "further_charges_may_be_stable": true, "transition_levels": [{"charges": "+3/+1", "above_valence_band_eV": 3.52, "below_conduction_band_eV": 5.69}, {"charges": "+1/-1", "above_valence_band_eV": 5.64, "below_conduction_band_eV": 3.57}, {"charges": "-1/-2", "above_valence_band_eV": 7.36, "below_conduction_band_eV": 1.86}, {"charges": "-2/-3", "above_valence_band_eV": 7.98, "below_conduction_band_eV": 1.24}]}, "structure": {"cell": {"a": 4.177, "c": 6.535}, "sites": [["Li", "4a", 0, 0, 0], ["B", "4b", 0, 0, 0.5], ["O", "8d", 0.3412, 0.25, 0.125]], "relaxed_in": "r²SCAN", "starting_structure": "a measured one from the Crystallography Open Database"}, "ground_state": {"method": "r²SCAN", "program": "our DFT code", "energy_above_hull_meV_per_atom": 0, "magnetic_order": "none"}, "notes_on_the_results": {"notes": ["Charges from +3 to −3 were calculated, in a supercell of 128 atoms whose images lie 10.6 Å apart. There, at one mean-value k-point, away from Γ, VASP relaxed about 47 defect structures with PBEsol, and then, with r²SCAN, the best at each charge that the defect held. A relaxation stops, often at its first step in the second functional, once it is predicted to gain under 4 meV more in the first or 8 meV in the second, and that gain is counted. One that runs out of steps may have up to 50 meV left. The size correction (after Kumagai and Oba) uses a static permittivity of 6.5 to 9.9 by axis.", "VASP then ran HSE06 on seven of the defect's structures and on the perfect cell, with the atoms held. Those are the states that were stable in r²SCAN or might become so, and the hybrid hasn't tested any other charge. The valence-band top is the perfect cell's highest level, moved by r²SCAN's step from its k-point to the true top, and the gap of 9.2 eV is HSE06's by our DFT code.", "As the Fermi level rises through the gap, the defect's charge goes from +3 to +1, then −1, then −2, then −3. (+3/+1) lies 3.52 eV above the valence-band top and 5.69 eV below the conduction-band bottom. It takes more than one electron at once (negative U), and there the charge +2 lies 1.69 eV higher. (+1/−1) lies 5.64 eV above the valence-band top and 3.57 eV below the conduction-band bottom. It takes more than one electron at once (negative U), and there the charge 0 lies 0.39 eV higher. (−1/−2) lies 7.36 eV above the valence-band top and 1.86 eV below the conduction-band bottom. (−2/−3) lies 7.98 eV above the valence-band top and 1.24 eV below the conduction-band bottom.", "At a charge of +3, it has 4 O at 1.43 to 1.50 Å. At a charge of +1, it has 2 O at 1.34 to 1.38 Å and 1 B at 1.55 Å, and one B atom has moved 0.8 Å away from it. At a charge of −1, it has 1 O at 1.31 Å, and one O atom has moved 1.3 Å away from it. At a charge of −2, with one unpaired electron and 54% of the atoms' spin on one B, it has 1 O at 1.44 Å and 2 B at 1.60 Å, and one O atom has moved 1.4 Å away from it. At a charge of −3, it has 1 O at 1.46 Å and 2 B at 1.48 to 1.59 Å, and one O atom has moved 1.4 Å away from it.", "At a charge of 0, HSE06 leaves a force of 1.0 eV/Å, net of any in the perfect cell, on an atom of a localised state that misses being stable by 0.39 eV, so that state might gain up to some tenths of an eV by relaxing.", "Where this defect's charge is −2 or −3, an atom has left its site, or a carrier lies some way off, so the defect has no clear centre. The size correction's point charge is then put at whichever of several places, among the defect's parts, makes the correction largest. One point charge describes so extended a defect only roughly, so those energies and their levels are less sure.", "HSE06 often makes so wide a gap too narrow, by a few tenths of an eV or, in the widest, by over 2 eV, so levels may lie further from one edge or both than is given, and one just inside the true gap may be missed.", "The search started with this B in the crystal's open spaces, in a bond, and sharing a site with an atom of each element, though the outermost charges may have begun only in the open spaces. Where that left a charge with several likely forms, r²SCAN relaxed each, and chose among them. A lower form that none of the starts leads to isn't ruled out."], "on_the_method": {"known_error": "This sort of defect wasn't checked systematically, but donors' levels deeper than 0.1 eV were 0.3 eV from measured ones on average, and anion vacancies' 0.5 eV."}}, "run_times": {"this_property": ["Our DFT code, r²SCAN single point (8 atoms, 144 k-points): 5 s on 4 vCPUs (AMD EPYC).", "Our DFT code, HSE06 single point with band energies (8 atoms, 5×5×5 k-mesh, bands at 3 k-points): 12 s on 16 vCPUs (AMD EPYC).", "Our DFT code, r²SCAN single point with band energies (8 atoms, 7×7×7 k-mesh, bands at 4 k-points): 5 s on 4 vCPUs (AMD EPYC).", "Our DFT code, r²SCAN DFPT Γ-point phonons, permittivity and Born charges with their ground state (8 atoms, 144 k-points, further k-points of its own for the field's response): 16 s on 4 vCPUs (AMD EPYC).", "pydefect, finite-size charge corrections, 59 runs: 2 to 5 s each on 4 vCPUs, summing to 2.9 min.", "Its runs, timed or not, include those on the perfect crystal, and the semilocal search for the defect's structures."]}}